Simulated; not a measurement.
{"formula": "NaV2O5", "space_group": "Pmmn", "property": "refractive index and optical absorption", "method": {"name": "r²SCAN+U by independent particles, moved to HSE06's gap, without excitons, local fields, phonons or spin–orbit coupling", "program": "dft", "known_error": "We have no test on magnets, and in our tests on 54 other crystals with direct gaps over 1.2 eV, it missed the refractive index measured below the gap by 3% on average."}, "notes": ["In a magnet one shift for all transitions is crude, and those within an ion's own shell, which colour many such crystals, are missing.", "HSE06 can hold up moments and open a false gap in a compound that is really a metal, as many with one d electron or a mixed valence are.", "The onsets share the error of HSE06's gap. In our tests on seven magnetic oxides of Ti or V, HSE06's gap was 0.9 to 2.2 eV wider than the measured one.", "The remaining notes are on the crystal's structure and ground state.", "r²SCAN+U can choose the wrong magnetic order, or give one to a crystal that really has none.", "A U can give moments to a compound with one d electron that really has none, as it does the metal SrVO₃, and VO₂, whose ions really pair."], "caution": "Some of these results are doubtful; see the notes after them.", "structure": {"origin_choice": 2, "cell": {"a": 3.591, "b": 11.263, "c": 4.814}, "sites": [["Na", "2a", 0.25, 0.25, 0.1385], ["V", "4e", 0.25, 0.5989, 0.3915], ["O", "2b", 0.25, 0.75, 0.519], ["O", "4e", 0.25, 0.0721, 0.4863], ["O", "4e", 0.25, 0.6162, 0.0596]], "relaxed_in": "r²SCAN+U (U = 1 eV on V)", "starting_structure": "a measured one from the Crystallography Open Database"}, "values": {"refractive_index_at_long_wavelengths": 2.43, "electronic_permittivity": 6.12, "refractive_index_at_589_nm": 1.5, "refractive_index_at_589_nm_by_polarisation": {"along a": 2.24, "along b": 0.0, "along c": 2.26}, "birefringence_at_long_wavelengths": 0.996, "birefringence_at_589_nm": 2.258, "abbe_number": null, "onset_of_direct_absorption_at_1_per_μm_eV": 1.55, "onset_above_band_gap_eV": 0.0, "onset_of_direct_absorption_at_10_per_μm_eV": 1.57, "direct_absorption_at_589_nm_per_μm": 0, "efficiency_of_an_ideal_solar_cell_0.5_μm_thick_by_direct_absorption_percent": 16.9}, "measured": ["The measured optical gap is 0.9 eV, for light polarised along b, an exciton's peak, at 300 K, by spectroscopic ellipsometry, on a single crystal, taken here to be of the form with space group Pmmn (Presura et al., Physical Review B, 2000). In this crystal's measurements the axes have been renamed where needed, so that they should be the calculated cell's. The papers may name them otherwise.", "The measured electronic permittivity is 4.9, along a, at room temperature, by infrared reflectivity, on a single crystal (Popova et al., arXiv:cond-mat/9807369, 1998). In this crystal's measurements the axes have been renamed where needed, so that they should be the calculated cell's. The papers may name them otherwise.", "The measured electronic permittivity is 3.9, along c, at room temperature, by infrared reflectivity, on a single crystal (Popova et al., arXiv:cond-mat/9807369, 1998). In this crystal's measurements the axes have been renamed where needed, so that they should be the calculated cell's. The papers may name them otherwise.", "A measured optical gap includes the effect of vibrations, which usually narrow it, by as much as 1 eV in the widest gaps. The exciton's binding lowers it too, and only some calculations include that. It can lie above a calculated one where the gap is indirect or forbidden, or where it is read from a Tauc plot, which depends on the kind of transition that is assumed.", "Measured: electronic permittivity 3.9 (single crystal, along c, 300 K, oscillator fit to infrared reflectivity).", "Measured: electronic permittivity 4.9 (single crystal, along a, 300 K, oscillator fit to infrared reflectivity)."], "ground_state": {"method": "r²SCAN+U", "program": "dft", "energy_above_hull_meV_per_atom": 0, "magnetic_order": "antiferromagnetic"}, "notes_on_the_results": {"notes": ["Every transition is moved up by 0.63 eV, which makes the least direct gap 1.55 eV, as in HSE06. That is also its band gap.", "The transition across r²SCAN+U's least direct gap is weak: its Kane energy 2|p|²/m is 0.22 eV, as a mean over polarisations (0.00 along a, 0.65 along b and 0.00 along c). No transition at that point up to 3.0 eV higher has a mean Kane energy of 1 eV. But absorption is strong just above that gap, so the transition across the least direct gap doesn't describe the edge.", "Some polarisation reaches 1 per μm at 1.55 eV, but from 1.86 to 2.52 eV none does, and only at 2.93 eV do they all. By axis, it is first reached at 2.52 eV along a, 1.55 eV along b and 2.76 eV along c. In between, the strongest absorption falls back to 0.00 per μm, at 1.96 eV.", "Up to 9 eV, the mean ε₂, smoothed, has 5 peaks, of which the lowest in energy and the most prominent are 16 at 1.7 eV, 1.1 at 2.7 eV, 0.82 at 4.0 eV and 6.5 at 8.3 eV.", "Light of 589 nm lies above the direct gap, so the index there is the real part of a complex one, which we haven't tested and which can change fast with the wavelength. The mean index rises by 0.5685 from 656 to 486 nm, for an Abbe number of 0.9, which doesn't count, since the crystal absorbs at or near those wavelengths.", "The mean indices, the absorption, its onsets and the efficiency are from n and k averaged over the three principal polarisations, whose permittivities are the eigenvalues of the complex tensor. The electronic permittivity is the mean of those eigenvalues in the static limit, and so needn't be the mean index squared. At 589 nm the three polarisations have indices of 0.00, 2.24 and 2.26, and coefficients 4πk/λ of 49, under 0.01 and under 0.01 per μm. Where the polarisations differ much, a real film or powder can be far from their mean, depending on its grains' size and orientation. For the first polarisation, ε₁ is negative, with next to no ε₂, so no transition absorbs that light and it is reflected. The index, which is the real part of a complex one, is then nearly zero. The coefficient only says how fast the light dies away inside the crystal, and counts as zero in the mean. Strong transitions at lower photon energies push at least one polarisation's ε₁ near or below zero there. Local fields and those transitions' lifetimes would move and weaken that resonance, so the values at this wavelength are only rough.", "Sunlight (AM1.5G) offers 27.4 mA/cm² above the band gap of 1.55 eV, of which a film 500 nm thick on a mirror, with no reflection at its front, absorbs 14.9. With only the radiative loss of a perfect absorber with that gap, a film's efficiency would be 16.9%.", "At photon energies where a polarisation has a negative ε₁ and an ε₂ under 0.05, it reflects light and hardly absorbs it, so its k counts as zero in the absorption, the onsets and the efficiency. That holds for a uniform film, and for these smeared lines, which have no far tails. Lines with tails could absorb much of that light, and so could a film of very fine grains, unless all three ε₁ are negative. Counting that k would raise the efficiency from 16.9 to 30.1%. Part of the solar current comes from photon energies at which a polarisation has a negative ε₁, and a flat face would reflect over 90% of its light. Leaving those k out would lower the efficiency from 16.9 to 14.3%.", "The order of its spins splits polarisations that the given structure makes alike, so the spread of the onsets is unsure, and the birefringence may owe something to that order."]}, "run_times": {"this_property": ["HSE06 single point with band energies (32 atoms, 18 k-points, bands at 8 k-points, spin-polarised): 55 s on 16 vCPUs (AMD EPYC).", "r²SCAN+U single point with independent-particle optics, 2 runs (32 atoms, 108 k-points, spin-polarised): 76 s (1 k-point for the optics, 80 empty bands) and 45 min (128 empty bands) on 16 vCPUs (AMD EPYC).", "Together these used 13 vCPU-hours."]}}